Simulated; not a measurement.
{"step": "CH2OH* → CH2* + OH*", "face": "tetragonal WSi₂(112)", "about": "Part of a network of reactions for the thermal atomic layer deposition of WSi2 on itself. The slab was cut from the crystal at rev-vdW-DF2's lattice (a = 3.226, c = 7.858 Å), and is 8.4 Å thick, with its lowest 57% of atoms held and Si outermost. In rev-vdW-DF2 it had the lowest surface energy of 19 endings of 9 low-index faces that aren't polar, each in its smallest cell, at chemical potentials midway between those of the film's equilibria with its two neighbouring solids. In rev-vdW-DF2's tests of this slab with Cl, CO and an adatom, a finer k-mesh than the energies' moved an energy of adsorption by up to 0.005 eV (0.3%), a wider cell (where the site was the same) by 0.04 eV (2.4%), and more held layers by 0.09 eV (5.5%), where the percentages are of those energies' mean size. Its outer atoms shift off their symmetric places, in patterns that lie within 0.02 eV a cell of one another. The film is taken to be this form of the crystal, though it may grow in another, or be amorphous.", "method": "Plane-wave PAW DFT in our DFT code. rev-vdW-DF2 made the structures and vibrations, from starts that learned potentials proposed, and r²SCAN+rVV10, optB88-vdW and RPBE are single points on those structures. optB88-vdW is close kin to rev-vdW-DF2, so their agreement shows little, and RPBE has no dispersion, so it binds large fragments too weakly. A star marks what is adsorbed. Each fragment is alone in its cell on a clean face, where a film that grows is crowded and rough. Energies are electronic, with no zero-point energy unless they say so. The slab is W24Si60, with its lowest 48 atoms held, in a cell of 1.24 nm² by 25 Å, with a dipole correction. Its k-mesh is 2×2 shifted for structures and 3×3 for energies, which are extrapolated from a Gaussian smearing of 0.2 eV. Each energy had a search for lower electronic states. rev-vdW-DF2's also tested for a magnet, and the other methods have spin only where it found one. Wavenumbers are with the slab held still, so by the reduced mass the stretch of a bond to one of its atoms is too low, by up to about half where that atom is much the lighter. Reactants and products are each at their lowest found, and apart, from runs that aren't among those timed here. Atoms count as bonded within 1.22 times the sum of their covalent radii plus 0.1 Å, and hollows of different stacking aren't told apart.", "search": "The learned potential PET-MAD began 18 scans and 40 guesses with the bonds half made, and refined the lowest, which it also tried at 24 other places. Another learned potential climbed from 32 copies of the lowest tops. DFT tried 4 of the lowest paths, and a lower one may exist. Moves between sites and conformers are taken to be faster than the step. One calculator jumped between all these structures, which is the likely cause of any warning on its trajectory's energy.", "known_errors": ["Against 15 barriers of small molecules on Ru, Rh, Ir and NiAl, derived from measurements (three are those of functionals that match molecular beams, one of them RPBE), the mean absolute error was 0.41 eV (46% of the mean size) in rev-vdW-DF2, 0.50 (55%) in r²SCAN+rVV10, 0.35 (39%) in optB88-vdW and 0.16 (18%) in RPBE. On average rev-vdW-DF2 put the 7 from the gas 0.56 eV (77%) too low, the 5 splittings on the surface 0.29 eV (31%) too low and the 3 recombinations 0.28 eV (22%) too high. In rev-vdW-DF2, 29 differences between them of over 0.2 eV (0.87 on average) were 58% off, and 86% had the right sign. So rev-vdW-DF2 missed our pass mark (0.2 eV and 25%, with differences under 50% off and 85% right in sign). RPBE met it. Trends between faces are barely tested. No measured case had a halogen, a precursor or a large ligand, or was on Mo or a silicide.", "A random 162 steps were searched again on PET-MAD alone, about three times as hard and from another seed. In rev-vdW-DF2 its top was over 0.1 eV lower (about 14% of a typical barrier) in 24, and that much higher in 11. Only 10 of the lower ones were converged saddles that lead to the products, and those were at most 0.5 eV lower.", "As a test of the program alone, VASP made r²SCAN+rVV10 single points on the same structures for 1099 steps of smaller fragments without spin. Its barriers differed from our DFT code's by a mean 0.004 eV (0.6% of their mean size), and by at most 0.03."], "outcome": "The top is a saddle that was converged on DFT's forces, with a negative curvature along its mode. DFT relaxations from its two sides gave the structures before and after it. Those could stop at 0.05 eV/Å, so either may be a shelf and no true minimum.", "top_above_the_reactants_eV": {"rev-vdW-DF2": 0.87, "r²SCAN+rVV10": 0.9, "optB88-vdW": 0.88, "RPBE": 1.11, "range": "0.24 eV, 26% of their mean size (0.03 eV without RPBE)"}, "reaction_energy_eV": {"rev-vdW-DF2": -1.44, "r²SCAN+rVV10": -1.64, "optB88-vdW": -1.46, "RPBE": -1.31, "range": "0.33 eV, 23% of their mean size (0.20 eV without RPBE)", "signs": "agree"}, "rates": {"about": "By transition-state theory, at kT/h over the highest in free energy of the top and the two sides, with no tunnelling, diffusion or count of equivalent paths. Where two fragments meet, a constant is per site, and is to be multiplied by both coverages. The adsorbate's atoms vibrate harmonically on a rigid slab, with imaginary modes and those under 50 cm⁻¹ raised to that, which understates the entropy of what is loosely bound.", "°C": [200, 300, 400], "forward": {"rev-vdW-DF2_zero_point_change_to_the_top_eV": -0.06, "rev-vdW-DF2_prefactor_over_the_top_at_300_°C_per_s": "9.3e+11", "log10_rate_constant_per_s": {"rev-vdW-DF2": [3.3, 4.8, 5.9], "r²SCAN+rVV10": [3.0, 4.6, 5.7], "optB88-vdW": [3.2, 4.8, 5.9], "RPBE": [0.7, 2.7, 4.1], "range": [2.6, 2.1, 1.8], "range_without_RPBE": [0.3, 0.2, 0.2]}}, "backward": {"rev-vdW-DF2_zero_point_change_to_the_top_eV": 0.0, "rev-vdW-DF2_prefactor_over_the_top_at_300_°C_per_s": "4.4e+12", "log10_rate_constant_per_s": {"rev-vdW-DF2": [-12.0, -7.7, -4.7], "r²SCAN+rVV10": [-14.5, -9.7, -6.4], "optB88-vdW": [-12.2, -7.9, -4.8], "RPBE": [-13.1, -8.6, -5.4], "range": [2.5, 2.0, 1.7], "range_without_RPBE": [2.5, 2.0, 1.7]}}}, "in_rev-vdW-DF2": {"apart": {"CH2OH*": "C to 1 Si", "CH2*": "C to 2 Si", "OH*": "O to 1 Si"}, "along_the_path": {"before": {"eV_against_the_top_on_the_structures_mesh": -0.24, "parting_C1–O4_Å": 1.5, "bonded": "C to 1 Si; O to 1 Si"}, "top": {"eV_against_the_top_on_the_structures_mesh": 0.0, "parting_C1–O4_Å": 1.85, "bonded": "C to 1 Si; O to 1 Si"}, "after": {"eV_against_the_top_on_the_structures_mesh": -2.26, "parting_C1–O4_Å": 3.39, "bonded": "C to 2 Si; O to 1 Si"}}, "at_the_top": {"bonds_to_the_slab_Å": {"C1–Si(s)": [1.92], "O4–Si(s)": [1.81]}, "own_bonds_Å": {"C1–H2": 1.09, "C1–H3": 1.1, "O4–H5": 0.98}, "bader_charge_e": -1.01, "bader_charges_e": {"C1": -0.54, "H2": 0.07, "H3": 0.08, "O4": -1.18, "H5": 0.56}, "work_function_eV": {"clean": 4.63, "with_it": 4.13}, "largest_move_of_a_slab_atom_Å": 0.44, "wavenumbers_cm-1": "478i 140 182 216 435 510 632 669 899 928 1045 1299 2995 3104 3551", "structure_Å": "C1 0.00 0.00 1.21; H2 0.60 0.91 1.28; H3 -0.63 -0.20 2.09; O4 1.37 -1.16 1.63; H5 2.01 -0.61 2.14; Si(s) -0.72 -0.71 -0.42; Si(s) 2.05 -1.55 0.00"}}, "doubts": ["Some of these results are doubtful; see the notes after them."], "notes_on_the_results": {"doubts": ["CH2* moves distant atoms of the slab by up to 0.41 Å, so its energy may include a change of the face itself."]}, "run_times": ["a search for a fragment's poses with the learned potential PET-MAD (89 atoms): 278 s on 16 vCPUs (AMD EPYC).", "a search for a step's saddles with the learned potential PET-MAD (89 atoms): 1,181 s on 16 vCPUs (AMD EPYC).", "rev-vdW-DF2 search for a saddle and its ends in our DFT code, with the learned potential PET-MAD choosing the steps, 2 runs (89 atoms): 444 to 771 s each on 16 vCPUs (AMD EPYC, Intel Xeon).", "rev-vdW-DF2 relaxation of a slab in our DFT code (84 atoms): 26 s on 16 vCPUs (AMD EPYC).", "rev-vdW-DF2 single point on a slab in our DFT code, with a search for lower electronic states, 3 runs (84 to 89 atoms): 16 to 328 s each on 16 vCPUs (AMD EPYC).", "r²SCAN+rVV10 single point on a slab in our DFT code, with a search for lower electronic states, 2 runs (84 to 89 atoms): 82 to 165 s each on 16 vCPUs (AMD EPYC).", "optB88-vdW single point on a slab in our DFT code, with a search for lower electronic states, 2 runs (84 to 89 atoms): 29 to 49 s each on 16 vCPUs (AMD EPYC).", "RPBE single point on a slab in our DFT code, with a search for lower electronic states, 2 runs (84 to 89 atoms): 19 to 59 s each on 16 vCPUs (AMD EPYC, Intel Xeon).", "searches for saddles and their ends with a learned potential, and not DFT (89 atoms): 21 s on one shared H100.", "rev-vdW-DF2 force constants of an adsorbate by finite differences in our DFT code (89 atoms): 503 s on 16 vCPUs (AMD EPYC)."]}